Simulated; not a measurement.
{"material": "Fm-3m YB₁₂(111) on P6₄22 TaSi₂(0001)", "family": "joints between two conductors", "design": {"substrate": "TaSi2", "film": "YB12", "fit": 1}, "method": "One abrupt interface between two stoichiometric slabs in vacuum, at 0 K, with the film strained to the substrate. Indices are on the axes of each space group's standard setting. Each crystal was relaxed beforehand in r²SCAN+rVV10 in VASP. The learned potential PET-MAD ranked its faces and endings, and with D3 chose the arrangement, and but for magnetic metals and some other magnets set the film's thinning and inner displacements and each slab's far face, which DFT holds as they are. r²SCAN+rVV10 in our DFT code (PAW, 480 eV, dipole correction) relaxed up to 6 Å on each side of the interface, and the same atoms of each slab alone, for up to three pairs of endings. The values are those of the pair with the highest work of separation less the cost of its two cuts, which is the potential's less what the bare slabs gain in DFT. That pair's bare film is then compared, by its shape, with a table, made once beforehand, of the substrates that this library's calculations relaxed for the same cut of its face. Here the most like of them lies clearly above the lowest in a cell that tiles this one, of those with no more paired anions. So the film is also started from that lowest slab, strained to fit, and relaxed and run in the same way as the search's. It ends 0.39 J/m² lower, so the work of separation, the film's bare levels and the contact potential are that film's.", "check_against_measurements": {"summary": "The works were compared with published values for 30 pairs. The 6 pairs of solid elements, whose values rest on estimated surface energies, were 0.27 J/m² off (root mean square), but the 24 of a metal on a carbide, nitride or boride, mostly measured as liquid drops and then raised by 28% (the median by which the solid metals' calculated surface energies exceed their liquids' measured surface tensions), were 1.3 J/m² too high on average, and their differences hardly beat predicting none (1.15 against 1.26 J/m²). The work functions of 41 faces, nearly all of elements, were 0.31 eV off, and 0.11 eV too low on average. Works between other compounds, and the distance, are unchecked. About a fifth of the library was added after this comparison: most of its magnets, ordered alloys and semimetals, every crystal of over 24 atoms, and those with Pr, Nd or a noble gas.", "properties": {"work of separation": {"bar": "missed, with an error in a change of 1.18 J/m², against a bar of 0.45 and 1.44 for predicting no change", "least_change_taken_as_resolved": "1.45 J/m²"}, "contact potential": {"bar": "missed, with an error in a change of 0.41 eV, against a bar of 0.30 and 0.82 for predicting no change", "least_change_taken_as_resolved": "0.45 eV"}}}, "warnings": ["Nothing tests how far the two crystals would react in time, or whether this interface could be grown. Other faces, endings or oxygen contents can give very different values."], "caution": "Some of these results are doubtful; see the notes after them.", "substrate": {"formula": "TaSi2", "space_group": "P6_422", "lattice_lengths_A": [4.767, 4.767, 6.553], "face": "(0001)", "cells_in_the_ending": 1, "outer_planes_before_relaxing": "TaSi₂, TaSi₂ at 2.2 Å", "on_the_relaxed_bare_face": "each element's outermost atom lies at a depth of 0.0 Å for Si and 0.2 Å for Ta", "bare_work_function_eV": 4.25}, "film": {"formula": "YB12", "space_group": "Fm-3m", "lattice_lengths_A": [7.488, 7.488, 7.488], "face": "(111)", "cells_in_the_ending": 1, "outer_planes_before_relaxing": "B₆, B₃ at 1.5 Å, Y at 2.2 Å, B₃ at 2.9 Å", "on_the_relaxed_bare_face": "each element's outermost atom lies at a depth of 0.0 Å for B and 2.4 Å for Y", "note": "The lattice lengths are the unstrained crystal's, and the bare levels the strained film's.", "bare_work_function_eV": 5.36}, "fit": "3 cells of YB₁₂(111) on 4 of TaSi₂(0001), with [11-2] along [11-20], in 78.7 Å² and 189 atoms; the film is strained by +4.0% and +4.0% in the plane and −0.6% along its normal", "values": {"work_of_separation_J_per_m2": 4.19, "shortest_distance_across_A": 2.06, "contact_potential_eV": 1.12}, "standard_errors": {}, "definitions": {"work_of_separation_J_per_m2": "The energy to part the interface into two relaxed slabs, with the film still strained.", "shortest_distance_across_A": "The shortest distance between an atom of the substrate and one of the film.", "contact_potential_eV": "The film's work function less the substrate's, on the bare faces that join."}, "search": ["the learned potential PET-MAD, with D3's dispersion, relaxed 32 placings of 2 pairs of endings, and has a work of separation of 4.65 J/m² for this one, against its own bare slabs", "TaSi₂ ends, before relaxing and in one cell of its face, in TaSi₂, TaSi₂ at 2.2 Å", "YB₁₂ ends, before relaxing and in one cell of its face, in B₆, B₃ at 1.5 Å, Y at 2.2 Å, B₃ at 2.9 Å"], "other_endings": ["with YB₁₂ ending in B₃, Y at 0.7 Å, B₃ at 1.4 Å, B₆ at 2.9 Å, the search's own cells rank 1.38 J/m² behind in the same DFT, and that pair was taken no further"], "bonding": "shortest distance across 2.06 Å (B–Si, the film's atom first); contacts within 1.17 times their covalent radii and 0.7 Å of both atoms' shortest: B–Si 16.5 per nm² at 2.06–2.22 Å, B–Ta 17.8 per nm² at 2.28–2.83 Å", "structure": {"cell_A": [[9.534, 0.0, 0.0], [-4.767, 8.257, 0.0], [0.0, 0.0, 38.4]], "symbols": "Ta Si Si Ta Si Si Ta Si Si Ta Si Si Ta Si Si Ta Si Si Ta Si Si Ta Si Si Ta Si Si Ta Si Si Ta Si Si Ta Si Si Ta Si Si Ta Si Si Ta Si Si Ta Si Si Ta Si Si Ta Si Si Ta Si Si Ta Si Si Ta Si Si Ta Si Si Ta Si Si Ta Si Si B B B Y B B B B B B B B B B B B Y B B B B B B B B B B B B Y B B B B B B B B B B B B Y B B B B B B B B B B B B Y B B B B B B B B B B B B Y B B B B B B B B B B B B Y B B B B B B B B B B B B Y B B B B B B B B B B B B Y B B B B B B B B B", "substrate_atoms": 72, "positions_from_the_learned_potential_A": [[1.19, 2.06, 7.32], [-1.23, 3.4, 7.21], [3.61, 0.73, 7.21], [2.38, 0.0, 9.41], [2.39, 2.82, 9.41], [-0.0, 1.31, 9.41], [3.58, 2.06, 11.58], [1.24, 3.47, 11.58], [1.14, 0.67, 11.58], [1.21, 2.06, 13.76], [-1.24, 3.48, 13.74], [3.61, 0.65, 13.77], [-2.39, 8.25, 16.03], [2.43, 2.81, 15.96], [0.02, 1.3, 15.87], [3.69, 2.19, 18.29], [1.21, 3.43, 18.16], [1.18, 0.84, 18.19], [-1.19, 6.19, 7.32], [-3.61, 7.53, 7.21], [1.22, 4.86, 7.21], [-0.0, 4.13, 9.41], [0.0, 6.95, 9.41], [-2.38, 5.44, 9.41], [1.19, 6.19, 11.58], [-1.14, 7.59, 11.58], [-1.24, 4.79, 11.58], [-1.2, 6.2, 13.75], [-3.61, 7.6, 13.77], [1.23, 4.78, 13.74], [0.01, 4.1, 15.93], [-0.01, 6.98, 15.88], [-2.36, 5.43, 15.91], [1.07, 6.16, 18.01], [-1.06, 7.63, 18.16], [-1.23, 4.75, 18.2], [5.96, 2.06, 7.32], [3.54, 3.4, 7.21], [8.37, 0.73, 7.21], [7.15, 0.0, 9.41], [7.15, 2.82, 9.41], [4.77, 1.31, 9.41], [8.34, 2.06, 11.58], [6.01, 3.47, 11.58], [5.91, 0.67, 11.58], [5.95, 2.06, 13.76], [3.52, 3.48, 13.76], [8.39, 0.66, 13.74], [7.13, 0.01, 15.91], [7.17, 2.82, 15.87], [4.73, 1.34, 15.95], [8.38, 1.98, 17.98], [6.1, 3.43, 18.08], [5.97, 0.7, 18.14], [3.58, 6.19, 7.32], [1.16, 7.53, 7.21], [5.99, 4.86, 7.21], [4.77, 4.13, 9.41], [4.77, 6.95, 9.41], [2.38, 5.44, 9.41], [5.96, 6.19, 11.58], [3.63, 7.59, 11.58], [3.52, 4.79, 11.58], [3.58, 6.19, 13.75], [1.14, 7.61, 13.74], [6.0, 4.79, 13.76], [4.78, 4.14, 15.96], [4.74, 6.96, 15.9], [2.36, 5.42, 15.88], [5.93, 6.19, 18.01], [3.51, 7.52, 18.16], [3.52, 4.93, 18.1], [5.84, 4.26, 31.19], [5.85, 5.87, 31.18], [4.45, 5.07, 31.19], [-0.99, 5.06, 30.69], [6.45, 3.2, 30.06], [6.46, 1.42, 30.05], [7.99, 2.32, 30.05], [3.8, 4.12, 28.6], [5.35, 3.23, 28.6], [3.8, 5.99, 28.58], [5.36, 6.88, 28.59], [6.97, 4.16, 28.59], [-2.57, 5.95, 28.59], [7.49, 1.39, 27.14], [7.5, 3.23, 27.13], [5.91, 2.32, 27.14], [5.38, 5.06, 26.46], [8.02, 0.48, 25.78], [-1.51, 4.14, 25.77], [4.85, 2.32, 25.78], [5.39, 6.89, 24.32], [-2.58, 5.99, 24.32], [5.4, 3.23, 24.31], [6.96, 4.13, 24.31], [8.56, 1.4, 24.32], [-0.98, 3.21, 24.32], [4.31, 6.89, 22.88], [4.33, 3.23, 22.85], [-2.04, 5.1, 22.86], [6.95, 2.33, 22.18], [4.84, 5.99, 21.53], [4.86, 4.17, 21.47], [6.44, 5.16, 21.49], [6.95, 4.27, 19.99], [-0.98, 3.39, 19.92], [7.06, 0.61, 20.0], [8.58, 1.57, 20.21], [5.33, 1.42, 20.08], [5.32, 3.17, 20.02], [1.07, 7.01, 31.19], [5.85, 0.36, 31.18], [-0.32, 7.82, 31.19], [3.78, 7.81, 30.69], [1.68, 5.95, 30.06], [1.69, 4.18, 30.05], [3.22, 5.07, 30.05], [-0.97, 6.88, 28.6], [0.59, 5.98, 28.6], [3.8, 0.48, 28.58], [5.36, 1.38, 28.59], [2.2, 6.91, 28.59], [6.97, 0.45, 28.59], [2.73, 4.14, 27.14], [2.73, 5.98, 27.13], [1.14, 5.07, 27.14], [0.61, 7.81, 26.46], [3.26, 3.23, 25.78], [3.26, 6.89, 25.77], [0.08, 5.07, 25.78], [5.39, 1.38, 24.32], [6.95, 0.48, 24.32], [0.63, 5.98, 24.31], [2.19, 6.88, 24.31], [3.79, 4.16, 24.32], [3.79, 5.96, 24.32], [4.32, 1.39, 22.86], [-0.44, 5.98, 22.89], [2.73, 7.81, 22.85], [2.24, 5.06, 22.19], [4.84, 0.44, 21.5], [0.13, 6.91, 21.57], [1.73, 7.78, 21.43], [2.38, 6.98, 19.91], [3.96, 6.08, 19.93], [2.24, 3.2, 20.1], [3.77, 4.06, 20.03], [0.71, 4.28, 20.04], [0.81, 6.08, 20.25], [1.07, 1.51, 31.19], [1.08, 3.12, 31.18], [-0.32, 2.32, 31.19], [3.78, 2.31, 30.69], [1.68, 0.45, 30.06], [-3.08, 6.93, 30.05], [-1.54, 7.82, 30.05], [8.56, 1.37, 28.6], [0.59, 0.47, 28.6], [-0.96, 3.23, 28.58], [0.59, 4.13, 28.59], [2.2, 1.41, 28.59], [2.2, 3.2, 28.59], [-2.04, 6.9, 27.14], [2.73, 0.48, 27.13], [-3.63, 7.82, 27.14], [0.61, 2.31, 26.46], [-1.51, 5.98, 25.78], [3.26, 1.39, 25.77], [4.85, 7.82, 25.78], [0.62, 4.13, 24.32], [2.18, 3.23, 24.32], [0.63, 0.48, 24.31], [2.19, 1.38, 24.31], [-0.98, 6.91, 24.32], [3.79, 0.45, 24.32], [-0.48, 4.14, 22.86], [9.08, 0.47, 22.89], [2.73, 2.31, 22.86], [-2.54, 7.82, 22.21], [0.01, 3.25, 21.44], [0.06, 1.41, 21.57], [1.63, 2.27, 21.5], [2.26, 1.38, 20.04], [3.77, 0.52, 20.04], [-2.45, 6.07, 20.06], [-0.86, 6.86, 20.08], [-4.01, 6.94, 20.19], [0.67, 0.49, 20.19]], "relaxed_positions_A": [[1.19, 2.06, 7.32], [-1.23, 3.4, 7.21], [3.61, 0.73, 7.21], [2.38, 0.0, 9.41], [2.39, 2.82, 9.41], [-0.0, 1.31, 9.41], [3.58, 2.06, 11.58], [1.24, 3.47, 11.58], [1.14, 0.67, 11.58], [1.21, 2.08, 13.76], [-1.25, 3.47, 13.75], [3.61, 0.66, 13.8], [-2.42, 8.22, 16.1], [2.42, 2.84, 16.01], [0.01, 1.29, 15.9], [3.71, 2.21, 18.34], [1.2, 3.43, 18.23], [1.16, 0.9, 18.28], [-1.19, 6.19, 7.32], [-3.61, 7.53, 7.21], [1.22, 4.86, 7.21], [-0.0, 4.13, 9.41], [0.0, 6.95, 9.41], [-2.38, 5.44, 9.41], [1.19, 6.19, 11.58], [-1.14, 7.59, 11.58], [-1.24, 4.79, 11.58], [-1.21, 6.19, 13.77], [-3.61, 7.6, 13.79], [1.24, 4.78, 13.76], [0.01, 4.1, 15.95], [0.0, 6.97, 15.9], [-2.36, 5.43, 15.98], [1.11, 6.19, 18.05], [-0.96, 7.74, 18.21], [-1.23, 4.76, 18.33], [5.96, 2.06, 7.32], [3.54, 3.4, 7.21], [8.37, 0.73, 7.21], [7.15, 0.0, 9.41], [7.15, 2.82, 9.41], [4.77, 1.31, 9.41], [8.34, 2.06, 11.58], [6.01, 3.47, 11.58], [5.91, 0.67, 11.58], [5.94, 2.05, 13.75], [3.52, 3.47, 13.79], [8.4, 0.66, 13.75], [7.13, 0.02, 15.91], [7.16, 2.82, 15.89], [4.76, 1.34, 15.99], [8.4, 2.05, 18.0], [6.1, 3.4, 18.12], [5.99, 0.71, 18.18], [3.58, 6.19, 7.32], [1.16, 7.53, 7.21], [5.99, 4.86, 7.21], [4.77, 4.13, 9.41], [4.77, 6.95, 9.41], [2.38, 5.44, 9.41], [5.96, 6.19, 11.58], [3.63, 7.59, 11.58], [3.52, 4.79, 11.58], [3.58, 6.2, 13.76], [1.12, 7.6, 13.75], [6.02, 4.79, 13.78], [4.79, 4.17, 16.0], [4.74, 6.97, 15.93], [2.34, 5.43, 15.9], [5.9, 6.23, 18.06], [3.49, 7.52, 18.19], [3.5, 4.9, 18.15], [5.84, 4.22, 31.26], [5.84, 5.83, 31.26], [4.45, 5.03, 31.26], [-0.99, 5.02, 30.76], [6.45, 3.16, 30.13], [6.45, 1.39, 30.12], [7.99, 2.28, 30.13], [3.79, 4.09, 28.67], [5.35, 3.19, 28.67], [3.8, 5.95, 28.66], [5.36, 6.85, 28.66], [6.96, 4.12, 28.66], [-2.57, 5.92, 28.66], [7.49, 1.35, 27.21], [7.5, 3.19, 27.21], [5.91, 2.28, 27.21], [5.38, 5.02, 26.54], [8.02, 0.44, 25.85], [-1.51, 4.1, 25.85], [4.85, 2.28, 25.85], [5.39, 6.85, 24.39], [-2.58, 5.95, 24.39], [5.4, 3.19, 24.38], [6.95, 4.1, 24.38], [8.56, 1.37, 24.39], [-0.98, 3.17, 24.39], [4.3, 6.85, 22.94], [4.33, 3.2, 22.93], [-2.05, 5.05, 22.93], [6.93, 2.3, 22.2], [4.85, 5.95, 21.59], [4.87, 4.15, 21.54], [6.45, 5.11, 21.56], [6.96, 4.21, 20.09], [-0.94, 3.38, 19.98], [7.08, 0.61, 20.05], [8.58, 1.56, 20.26], [5.35, 1.4, 20.16], [5.33, 3.15, 20.07], [1.07, 6.97, 31.26], [5.84, 0.33, 31.26], [-0.32, 7.78, 31.26], [3.78, 7.77, 30.76], [1.68, 5.91, 30.13], [1.69, 4.14, 30.12], [3.22, 5.03, 30.13], [-0.97, 6.84, 28.67], [0.58, 5.94, 28.67], [3.8, 0.44, 28.66], [5.36, 1.34, 28.66], [2.2, 6.87, 28.66], [6.96, 0.41, 28.66], [2.72, 4.11, 27.21], [2.73, 5.94, 27.21], [1.14, 5.03, 27.21], [0.61, 7.78, 26.54], [3.25, 3.19, 25.85], [3.26, 6.86, 25.85], [0.08, 5.03, 25.85], [5.39, 1.34, 24.39], [6.95, 0.44, 24.39], [0.63, 5.95, 24.38], [2.19, 6.85, 24.38], [3.79, 4.12, 24.39], [3.79, 5.92, 24.39], [4.33, 1.36, 22.94], [-0.45, 5.95, 22.95], [2.72, 7.75, 22.91], [2.28, 5.0, 22.22], [4.84, 0.42, 21.58], [0.09, 6.88, 21.62], [1.71, 7.71, 21.47], [2.41, 7.01, 19.93], [4.0, 6.09, 19.96], [2.25, 3.18, 20.17], [3.78, 4.04, 20.08], [0.73, 4.28, 20.11], [0.86, 6.08, 20.32], [1.07, 1.47, 31.26], [1.08, 3.08, 31.26], [-0.32, 2.28, 31.26], [3.78, 2.27, 30.76], [1.68, 0.41, 30.13], [-3.08, 6.89, 30.12], [-1.55, 7.79, 30.13], [8.56, 1.34, 28.67], [0.58, 0.44, 28.67], [-0.96, 3.2, 28.66], [0.59, 4.1, 28.66], [2.2, 1.37, 28.66], [2.2, 3.17, 28.66], [-2.04, 6.86, 27.21], [2.73, 0.44, 27.21], [-3.63, 7.78, 27.21], [0.61, 2.27, 26.54], [-1.51, 5.94, 25.85], [3.26, 1.35, 25.85], [4.85, 7.78, 25.85], [0.62, 4.1, 24.39], [2.18, 3.2, 24.39], [0.63, 0.44, 24.38], [2.19, 1.34, 24.38], [-0.98, 6.87, 24.39], [3.79, 0.42, 24.39], [-0.47, 4.1, 22.92], [9.07, 0.43, 22.96], [2.73, 2.27, 22.93], [-2.51, 7.81, 22.26], [0.02, 3.2, 21.51], [0.06, 1.37, 21.64], [1.65, 2.24, 21.57], [2.28, 1.37, 20.11], [3.78, 0.5, 20.11], [-2.44, 6.0, 20.11], [-0.85, 6.81, 20.05], [-3.98, 6.92, 20.26], [0.71, 0.45, 20.26]], "largest_force_eV_per_A": 0.05}, "notes_on_the_results": {"warnings": ["Alone, the slab of YB₁₂ has rearranged, moving an atom of B by 1.4 Å. Its bare levels are that slab's, and the work is measured against it.", "The joined cell is the search's own, and wasn't started again from the lower bare film, so it may not be the lowest. A lower one would have a higher work, and could have another line-up and dipole.", "The comparison with measurements had each search's own bare slabs and joined cell, so it doesn't test a work that is found this way."]}, "run_times": ["structure search with the learned potential PET-MAD and D3 (189 atoms): 437 s on 16 vCPUs (AMD EPYC).", "r²SCAN+rVV10 relaxation of a slab in our DFT code, 5 runs (72 to 189 atoms): 55 to 319 s each on 16 vCPUs (AMD EPYC, Intel Xeon).", "r²SCAN+rVV10 single point of a slab in our DFT code, 5 runs (72 to 189 atoms): 23 to 221 s each on 16 vCPUs (AMD EPYC, Intel Xeon).", "r²SCAN+rVV10 relaxation of the film that starts from the table's slab in our DFT code (117 atoms): 264 s on 16 vCPUs (Intel Xeon).", "r²SCAN+rVV10 single point of the film that starts from the table's slab in our DFT code (117 atoms): 53 s on 16 vCPUs (Intel Xeon)."]}